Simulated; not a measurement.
{"formula": "SrSi7P10", "space_group": "P1", "property": "orbital make-up of the electronic states", "method": {"name": "r²SCAN, with Löwdin's projections of the states", "program": "our DFT code", "known_error": "In our tests on 61 crystals, our DFT code and VASP agreed within 0.05 eV on a centre and 1 point on a share nine times in ten, but another choice of orbitals often changes a share by 10 to 60% of itself, and typically moves a centre by 0.1 eV, or by 0.3 for an early metal's d and 0.7 for a metal's p."}, "notes": ["Our DFT code projects the states on free atoms' orbitals, made orthogonal by Löwdin's method, and our own script averages over energy, so counts and shares are approximate.", "A shell's centre is the mean energy of the middle 80% of its filled states, over all its element's atoms, and its marks are the means around their 10% and 90% points. Its count includes its share of the bonds, so a formally empty shell has one too.", "Energies are from the valence-band top, and states are counted down to −17 eV. A shell may have gaps between its marks, so its centre is a mean and needn't be a level. Weight in a distant band can pull a mark far out, and the centre too.", "The shares of the highest filled and the lowest empty state are means over any states that are degenerate with them. Those within 0.3 eV can differ, since a flatter band nearby can outweigh that state.", "The rest of the states lies in shells that aren't named, such as most elements' outer s, or in no orbital, as between the atoms. Most metals' empty p shells aren't projected on, so their neighbours' counts and shares take in part of that weight.", "The empty d shell of Sr is projected on for the shares, and not for the counts.", "The d shell of Sr is wide enough to take in part of the neighbours' states, so its weight in the filled states can be too high."], "structure": {"cell": {"a": 6.183, "b": 8.098, "c": 8.192, "alpha": 106.78, "beta": 99.14, "gamma": 105.19}, "sites": [["Sr", "1a", -0.0001, 0.0031, 0.0009], ["Si", "1a", 0.0431, 0.8233, 0.4479], ["Si", "1a", 0.2344, 0.5838, 0.0866], ["Si", "1a", 0.4195, 0.2964, 0.7403], ["Si", "1a", 0.4875, 0.6387, 0.5226], ["Si", "1a", 0.5704, 0.0096, 0.363], ["Si", "1a", 0.6661, 0.3803, 0.1713], ["Si", "1a", 0.9499, 0.4619, 0.6195], ["P", "1a", 0.1026, 0.3516, 0.8182], ["P", "1a", 0.2133, 0.7253, 0.6467], ["P", "1a", 0.2797, 0.0918, 0.4565], ["P", "1a", 0.3507, 0.4271, 0.2509], ["P", "1a", 0.4433, 0.8461, 0.0811], ["P", "1a", 0.5449, 0.1609, 0.9138], ["P", "1a", 0.672, 0.5546, 0.7284], ["P", "1a", 0.758, 0.9048, 0.5586], ["P", "1a", 0.8392, 0.2518, 0.3473], ["P", "1a", 0.916, 0.6388, 0.1642]], "relaxed_in": "r²SCAN", "starting_structure": "a calculated one from the Open Quantum Materials Database"}, "values": {"filled_shells": {"Si 3p": {"electrons_per_atom": 2.5, "centre_eV": null, "lower_mark_eV": null, "upper_mark_eV": -2.0}, "P 3p": {"electrons_per_atom": 3.8, "centre_eV": -3.26, "lower_mark_eV": -7.5, "upper_mark_eV": -0.8}}, "shares_within_0.3_eV_of_the_valence_band_top_percent": {"P 3p": 79, "Si 3p": 7, "Sr 4d": 4, "the rest": 10}, "shares_within_0.3_eV_of_the_conduction_band_bottom_percent": {"Si 3p": 36, "P 3p": 21, "Sr 4d": 9, "the rest": 35}, "shares_of_the_highest_filled_state_percent": {"P 3p": 79, "Si 3p": 8, "Sr 4d": 2, "the rest": 12}, "shares_of_the_lowest_empty_state_percent": {"Si 3p": 39, "P 3p": 18, "Sr 4d": 12, "the rest": 32}}, "ground_state": {"method": "r²SCAN", "program": "our DFT code", "energy_above_hull_meV_per_atom": 0, "magnetic_order": "none"}, "notes_on_the_results": {"notes": ["Part of Si 3p lies far down, among the s bands, which pull its lower mark down to −11.6 eV, and can pull its centre too, which comes out at −5.56 eV, so neither is given as a value.", "The remaining notes are on the crystal's structure and ground state.", "At its size, the gap in r²SCAN is typically 20 to 40% too narrow, by our tests, and can be under half the real one."]}, "run_times": {"this_property": ["Our DFT code, r²SCAN single point with density of states, 2 runs (18 atoms, 80 k-points, 640-point k-mesh for the density of states): 2.6 to 2.7 min each on 16 vCPUs (AMD EPYC).", "Of these, the runs added for the analysis of the shells used 43 vCPU-minutes.", "Of these, the runs added for the analysis of the band edges used 42 vCPU-minutes."]}}